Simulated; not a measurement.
{"formula": "SrPdSnGe2", "space_group": "I4mm", "property": "surface energy and work function", "of": {"face": "(1 0 0)", "termination": "SrPdSnGe2, with SrPdSnGe2 at 2.33 Å beneath it as cut"}, "method": {"name": "r²SCAN on a slab", "program": "dft", "known_error": "In our r²SCAN tests, work functions were 0.2 eV too low on average and up to 0.7 (37 faces of 16 crystals), and five elements' mean surface energies within 21% of measurement; compounds' are untested."}, "notes": ["The surface stress is rough: in our test on one face of a metal, it went from 0.8 to 1.9 N/m with the mesh and the thickness.", "The slab is bare and stoichiometric. A learned potential (PET-OMat) chose its cut and starting positions, from which r²SCAN relaxed it. A reconstruction may have been missed, and no other thickness was tried.", "The values leave out spin–orbit coupling."], "structure": {"cell": {"a": 4.649, "c": 10.48}, "sites": [["Sr", "2a", 0, 0, 0], ["Pd", "2a", 0, 0, 0.3496], ["Sn", "2a", 0, 0, 0.6025], ["Ge", "4b", 0, 0.5, 0.2554]], "relaxed_in": "r²SCAN", "starting_structure": "a calculated one from the Open Quantum Materials Database", "slab": {"atoms": 30, "thickness_A": 13.9, "surface_cell": {"a": 4.65, "b": 10.48, "gamma": 90.0}}}, "values": {"surface_energy_J_per_m2": 0.7, "work_function_eV": 3.81, "tensile_surface_stress_averaged_over_directions_N_per_m": 1.5, "outer_atoms_move_out_from_slab_middle_A": {"Ge": {"least": -0.06, "greatest": 0.08}, "Pd": -0.26, "Sn": 0.16, "Sr": -0.09}}, "ground_state": {"method": "r²SCAN", "program": "dft", "energy_above_hull_meV_per_atom": 31, "magnetic_order": "none"}, "notes_on_the_results": {"notes": ["The cut breaks 8.2 Sr–Ge (3.46 to 3.55 Å), 8.2 Sr–Pd (3.65 Å), 8.2 Sr–Sn (3.46 Å), 4.1 Pd–Ge (2.53 Å) and 4.1 Sn–Ge (2.82 Å) bonds per nm², for the two new faces together."]}, "run_times": {"this_property": ["The learned potential PET-OMat, first guess at the structure, which DFT may not use (5 atoms): 8 s on 4 vCPUs (AMD EPYC).", "The learned potential PET-OMat, screening and relaxations of candidate slabs, 4 runs (at most 112 atoms): from 31 s (1 face) to 3.5 min (12 faces) on 16 vCPUs (AMD EPYC), summing to 5.3 min.", "r²SCAN relaxation in a fixed cell, 5 runs (cell with vacuum): from 25 s (15 atoms, 64 k-points, 4 steps) to 2.8 min (40 atoms, 32 k-points, 5 steps) on 16 vCPUs, summing to 5.4 min.", "r²SCAN single point, 7 runs: from 27 s (5 atoms, 2,016 k-points) to 86 s (40 atoms, 60 k-points, cell with vacuum) on 16 vCPUs (AMD EPYC), summing to 5.0 min.", "r²SCAN single point, 3 runs: from 83 s (15 atoms, 144 k-points, cell with vacuum) to 1.8 min (5 atoms, 2,304 k-points) on 4 vCPUs (Intel Xeon), summing to 4.6 min.", "Together these used 4.5 vCPU-hours.", "These runs were for 5 cuts of its faces together."]}}